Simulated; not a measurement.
{"formula": "Na2LiRuF6", "space_group": "P2_1/c", "property": "magnetic ground state among collinear orders", "method": {"name": "r²SCAN", "program": "dft", "known_error": "On insulators without a U in our tests, it told rightly whether a magnet has a net moment or is an antiferromagnet in 124 of 135, missed measured ordered moments by 0.4 μB on average, and gave an order to 9 of 22 that really have none. Its competing phases and elements may have used any of our builds. Put on one zero, their energies agreed within 0.13 meV per atom in nine of ten, but about one magnetic run in fifty ended in another state."}, "notes": ["The moments are spins alone, and a site's is that within a sphere whose radius is about 0.4 of its atom's shortest bond. That holds only a third to three quarters of a 4d or 5d ion's spin.", "A label such as F2 counts that element's sites, in the structure's order."], "caution": "Some of these results are doubtful; see the notes after them.", "values": {"magnetic_order": "ferromagnetic", "kind_of_order_is_decided_in_this_method": false, "net_moment_μB_per_formula_unit": 1.0, "magnetisation_T": 0.1, "site_moments_μB": {"Ru": 0.64, "F2": 0.03, "F3": 0.03}, "list_of_orders": [{"order": "parallel spins", "energy_meV_per_magnetic_atom": 0}, {"order": "spins opposed in all of the Ru–Ru pairs at 5.33 Å, all at 5.39 Å and none at 5.56 Å", "energy_meV_per_magnetic_atom": 0.0}, {"order": "spins opposed in none of the Ru–Ru pairs at 5.33 Å, half at 5.39 Å and all at 5.56 Å", "energy_meV_per_magnetic_atom": 0.1}, {"order": "spins opposed in none of the Ru–Ru pairs at 5.33 Å, half at 5.39 Å and none at 5.56 Å", "energy_meV_per_magnetic_atom": 0.1}]}, "structure": {"cell": {"a": 5.332, "b": 5.556, "c": 9.227, "beta": 123.93}, "sites": [["Na", "4e", 0.2201, 0.0654, 0.7443], ["Li", "2a", 0, 0, 0], ["Ru", "2d", 0.5, 0, 0.5], ["F", "4e", 0.1378, 0.204, 0.4439], ["F", "4e", 0.2509, 0.7057, 0.4424], ["F", "4e", 0.3628, 0.0368, 0.2523]], "relaxed_in": "r²SCAN", "starting_structure": "a calculated one from the Open Quantum Materials Database"}, "ground_state": {"method": "r²SCAN", "program": "dft", "energy_above_hull_meV_per_atom": 22}, "notes_on_the_results": {"notes": ["By their coarse meshes of k-points, the list's energies can be several meV off.", "The lowest orders that were compared lie within 1 meV per magnetic atom of each other, so in this method the crystal would order only below about 10 K, if at all, unless other pairs of spins couple more strongly.", "The magnetic order is undecided, since the lowest states are too close to rank with confidence. One of them has opposed spins and no net moment, and the values are for another.", "This is the lowest state found from nine collinear starts. The list's distances and energies, per Ru, are from rougher runs with fewer k-points, on the structure relaxed from parallel spins. The gap depends on the order: in r²SCAN and on the same k-points, another state, with opposed spins and no net moment, has a gap that is 0.06 eV wider. The list leaves out further states, from +0.1 up.", "Without a U, the gap in r²SCAN of a compound with moments on an open d shell can be several times too narrow.", "The ground state leaves out spin–orbit coupling, which is strong on Ru, and can change or remove the moments, and with them the order and any gap."]}}